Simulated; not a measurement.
{"series": "C on the Si site of 4H-SiC in a stack of SiO₂ on 4H-SiC(11-20), by its depth at interface 1, 4H-SiC(11-20) under SiO₂", "what_changes": "its depth, and with it the local bonds and strain, and the potential of any built-in field, which in a glass is an accident of this small cell", "about": "These values are gathered from the members' own records, and the series may have further members that aren't given here. A pair of members is compared in the methods that have both. The methods disagree on it if two put it in opposite orders, each by more than any stated margin, and it's otherwise too close to tell if one is within that margin. Signs are counted likewise. A percentage is null where the mean size is within the margin. Agreement between methods doesn't show that they're right.", "quantities": [{"quantity": "the formation energy of charge 0, in eV, with atoms exchanged with their elements", "methods_and_checks": ["Plane-wave PAW DFT, with waves that fade out about a cutoff of 510 eV and end at 561, the one k-point (¼, ¼, ¼) and 0.01 eV of Gaussian smearing. The meta-GGA r²SCAN and the screened hybrid HSE06 each relaxed all the atoms, at a fixed lattice. Each cell is a periodic stack of 200 to 350 atoms or so, and a charge's images are corrected for in a model of layered dielectrics. Each charge has the lowest form that a search found near that site with the charge kept at the defect. Where a level lies outside the stack's gap, one of its charges is only metastable, and may lie several eV over a form that gives its carrier to the bands. A layer's band edges are calculated apart, in the same functional on a k-mesh, and lined up by the potential at its inner atoms. They are the bulk material's, and lack a thin layer's confinement, though a monolayer's are those of the lone sheet. A crystal's have r²SCAN's shift from spin–orbit coupling, which nothing else has, and a glass's lie in the tails of its bands. Against 10 measured levels of dangling bonds at Si and SiC under SiO₂, HSE06 was 0.58 eV off on average (28% of the gap). That failed our check, as it did no better between like cases than predicting no change. On Si its +1/0 levels were on average 0.31 eV too low (28%), and its 0/−1 levels 0.13 eV too high (12%). On SiC those of a C adatom over a second-layer C, which may not be the measured centre, were 2.01 eV too high (62%). On the hollow site, which was tried afterwards, its +1/0 level was 0.43 eV too low (13%), and its 0/−1 level 0.92 eV too high (28%). Against 46 measured levels of main-group defects in bulk crystals, placed in the middle of such stacks' channels, HSE06 gave a value for 43, and was 0.13 eV off on average (7% of the gap). That missed our marks, but beat predicting no change between like cases. Against 24 measured levels of transition metals placed likewise, HSE06 was 0.18 eV off on average (13% of the gap). That passed our check. Against 9 measured levels in insulators, which are less surely assigned, HSE06 gave a value for 7, and was 0.54 eV off on average (8% of the insulator's calculated gap), mostly too low. That missed our marks, but beat predicting no change between like cases. Against 36 measured valence offsets at insulators, HSE06 was 0.73 eV off on average (36% of their size), mostly too low. That missed our marks, but beat predicting no change between like cases. HSE06's isotropic hyperfine couplings were a median of 22% from 9 measured ones. That missed our marks, but beat predicting no change between like cases."], "members": [{"member": "6.8 Å into the 4H-SiC from interface 1, 4H-SiC(11-20) under SiO₂ (at Si87, which was bonded to four C)", "HSE06": 3.8, "HISS": 4.14, "r²SCAN": 3.87}, {"member": "3.8 Å into the 4H-SiC from interface 1, 4H-SiC(11-20) under SiO₂ (at Si119, which was bonded to four C)", "HSE06": 3.87, "HISS": 4.21, "r²SCAN": 3.92}, {"member": "2.3 Å into the 4H-SiC from interface 1, 4H-SiC(11-20) under SiO₂ (at Si139, which was bonded to four C)", "HSE06": 3.56, "HISS": 3.88, "r²SCAN": 3.63}, {"member": "0.9 Å into the 4H-SiC from interface 1, 4H-SiC(11-20) under SiO₂ (at Si151, which was bonded to three C and one O)", "HSE06": 4.19, "HISS": 4.54, "r²SCAN": 4.29}], "agreement": {"margin": 0.05, "all methods": {"on_each_member's_sign": {"agree": 4, "disagree": 0}, "on_each_pair's_order": {"agree": 5, "disagree": 0, "too_close_to_tell": 1}}, "HISS against HSE06": {"on_each_member's_sign": {"agree": 4, "disagree": 0}, "on_each_pair's_order": {"agree": 6, "disagree": 0}, "mean_difference": 0.337, "mean_absolute_difference_as_percent_of_the_mean_size": 8.8, "mean_absolute_difference_in_changes_between_members_as_percent_of_their_mean_size": 4.6}, "r²SCAN against HSE06": {"on_each_member's_sign": {"agree": 4, "disagree": 0}, "on_each_pair's_order": {"agree": 5, "disagree": 0, "too_close_to_tell": 1}, "mean_difference": 0.0725, "mean_absolute_difference_as_percent_of_the_mean_size": 1.9, "mean_absolute_difference_in_changes_between_members_as_percent_of_their_mean_size": 7.7}}}, {"quantity": "the level +1/0, in eV over the valence edge of 4H-SiC", "methods_and_checks": ["Plane-wave PAW DFT, with waves that fade out about a cutoff of 510 eV and end at 561, the one k-point (¼, ¼, ¼) and 0.01 eV of Gaussian smearing. The meta-GGA r²SCAN and the screened hybrid HSE06 each relaxed all the atoms, at a fixed lattice. Each cell is a periodic stack of 200 to 350 atoms or so, and a charge's images are corrected for in a model of layered dielectrics. Each charge has the lowest form that a search found near that site with the charge kept at the defect. Where a level lies outside the stack's gap, one of its charges is only metastable, and may lie several eV over a form that gives its carrier to the bands. A layer's band edges are calculated apart, in the same functional on a k-mesh, and lined up by the potential at its inner atoms. They are the bulk material's, and lack a thin layer's confinement, though a monolayer's are those of the lone sheet. A crystal's have r²SCAN's shift from spin–orbit coupling, which nothing else has, and a glass's lie in the tails of its bands. Against 10 measured levels of dangling bonds at Si and SiC under SiO₂, HSE06 was 0.58 eV off on average (28% of the gap). That failed our check, as it did no better between like cases than predicting no change. On Si its +1/0 levels were on average 0.31 eV too low (28%), and its 0/−1 levels 0.13 eV too high (12%). On SiC those of a C adatom over a second-layer C, which may not be the measured centre, were 2.01 eV too high (62%). On the hollow site, which was tried afterwards, its +1/0 level was 0.43 eV too low (13%), and its 0/−1 level 0.92 eV too high (28%). Against 46 measured levels of main-group defects in bulk crystals, placed in the middle of such stacks' channels, HSE06 gave a value for 43, and was 0.13 eV off on average (7% of the gap). That missed our marks, but beat predicting no change between like cases. Against 24 measured levels of transition metals placed likewise, HSE06 was 0.18 eV off on average (13% of the gap). That passed our check. Against 9 measured levels in insulators, which are less surely assigned, HSE06 gave a value for 7, and was 0.54 eV off on average (8% of the insulator's calculated gap), mostly too low. That missed our marks, but beat predicting no change between like cases. Against 36 measured valence offsets at insulators, HSE06 was 0.73 eV off on average (36% of their size), mostly too low. That missed our marks, but beat predicting no change between like cases. HSE06's isotropic hyperfine couplings were a median of 22% from 9 measured ones. That missed our marks, but beat predicting no change between like cases."], "members": [{"member": "2.3 Å into the 4H-SiC from interface 1, 4H-SiC(11-20) under SiO₂ (at Si139, which was bonded to four C)", "HSE06": -0.34, "HISS": 0.0, "TASK": -0.59, "r²SCAN": -0.51}, {"member": "0.9 Å into the 4H-SiC from interface 1, 4H-SiC(11-20) under SiO₂ (at Si151, which was bonded to three C and one O)", "HSE06": -0.27, "HISS": 0.07, "TASK": -0.43, "r²SCAN": -0.5}], "agreement": {"margin": 0.05, "HISS against HSE06": {"on_each_member's_sign": {"agree": 0, "disagree": 1, "too_close_to_tell": 1}, "on_each_pair's_order": {"agree": 1, "disagree": 0}, "mean_difference": 0.34, "mean_absolute_difference_as_percent_of_the_mean_size": 111.5, "mean_absolute_difference_in_changes_between_members_as_percent_of_their_mean_size": 0.0}, "TASK against HSE06": {"on_each_member's_sign": {"agree": 2, "disagree": 0}, "on_each_pair's_order": {"agree": 1, "disagree": 0}, "mean_difference": -0.205, "mean_absolute_difference_as_percent_of_the_mean_size": 67.2, "mean_absolute_difference_in_changes_between_members_as_percent_of_their_mean_size": 128.6}, "r²SCAN against HSE06": {"on_each_member's_sign": {"agree": 2, "disagree": 0}, "on_each_pair's_order": {"agree": 0, "disagree": 0, "too_close_to_tell": 1}, "mean_difference": -0.2, "mean_absolute_difference_as_percent_of_the_mean_size": 65.6, "mean_absolute_difference_in_changes_between_members_as_percent_of_their_mean_size": 85.7}}}, {"quantity": "the formation energy of charge +1, in eV, with atoms exchanged with their elements and the Fermi level at the valence edge of 4H-SiC", "methods_and_checks": ["Plane-wave PAW DFT, with waves that fade out about a cutoff of 510 eV and end at 561, the one k-point (¼, ¼, ¼) and 0.01 eV of Gaussian smearing. The meta-GGA r²SCAN and the screened hybrid HSE06 each relaxed all the atoms, at a fixed lattice. Each cell is a periodic stack of 200 to 350 atoms or so, and a charge's images are corrected for in a model of layered dielectrics. Each charge has the lowest form that a search found near that site with the charge kept at the defect. Where a level lies outside the stack's gap, one of its charges is only metastable, and may lie several eV over a form that gives its carrier to the bands. A layer's band edges are calculated apart, in the same functional on a k-mesh, and lined up by the potential at its inner atoms. They are the bulk material's, and lack a thin layer's confinement, though a monolayer's are those of the lone sheet. A crystal's have r²SCAN's shift from spin–orbit coupling, which nothing else has, and a glass's lie in the tails of its bands. Against 10 measured levels of dangling bonds at Si and SiC under SiO₂, HSE06 was 0.58 eV off on average (28% of the gap). That failed our check, as it did no better between like cases than predicting no change. On Si its +1/0 levels were on average 0.31 eV too low (28%), and its 0/−1 levels 0.13 eV too high (12%). On SiC those of a C adatom over a second-layer C, which may not be the measured centre, were 2.01 eV too high (62%). On the hollow site, which was tried afterwards, its +1/0 level was 0.43 eV too low (13%), and its 0/−1 level 0.92 eV too high (28%). Against 46 measured levels of main-group defects in bulk crystals, placed in the middle of such stacks' channels, HSE06 gave a value for 43, and was 0.13 eV off on average (7% of the gap). That missed our marks, but beat predicting no change between like cases. Against 24 measured levels of transition metals placed likewise, HSE06 was 0.18 eV off on average (13% of the gap). That passed our check. Against 9 measured levels in insulators, which are less surely assigned, HSE06 gave a value for 7, and was 0.54 eV off on average (8% of the insulator's calculated gap), mostly too low. That missed our marks, but beat predicting no change between like cases. Against 36 measured valence offsets at insulators, HSE06 was 0.73 eV off on average (36% of their size), mostly too low. That missed our marks, but beat predicting no change between like cases. HSE06's isotropic hyperfine couplings were a median of 22% from 9 measured ones. That missed our marks, but beat predicting no change between like cases."], "members": [{"member": "2.3 Å into the 4H-SiC from interface 1, 4H-SiC(11-20) under SiO₂ (at Si139, which was bonded to four C)", "HSE06": 3.9, "HISS": 3.88, "r²SCAN": 4.14}, {"member": "0.9 Å into the 4H-SiC from interface 1, 4H-SiC(11-20) under SiO₂ (at Si151, which was bonded to three C and one O)", "HSE06": 4.46, "HISS": 4.47, "r²SCAN": 4.79}], "agreement": {"margin": 0.05, "all methods": {"on_each_member's_sign": {"agree": 2, "disagree": 0}, "on_each_pair's_order": {"agree": 1, "disagree": 0}}, "HISS against HSE06": {"on_each_member's_sign": {"agree": 2, "disagree": 0}, "on_each_pair's_order": {"agree": 1, "disagree": 0}, "mean_difference": -0.005, "mean_absolute_difference_as_percent_of_the_mean_size": 0.4, "mean_absolute_difference_in_changes_between_members_as_percent_of_their_mean_size": 5.4}, "r²SCAN against HSE06": {"on_each_member's_sign": {"agree": 2, "disagree": 0}, "on_each_pair's_order": {"agree": 1, "disagree": 0}, "mean_difference": 0.285, "mean_absolute_difference_as_percent_of_the_mean_size": 6.8, "mean_absolute_difference_in_changes_between_members_as_percent_of_their_mean_size": 16.1}}}]}